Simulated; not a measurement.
{"formula": "BeSO4", "space_group": "I-4", "property": "relaxed structure and ground state", "method": {"name": "PBE", "program": "dft", "in_general": "The crystal is relaxed with density functional theory in a plane-wave PAW code, using PBE, a GGA functional, with spin. DFT starts from a learned potential's guess (PET-MAD or PET-OMat) where that lies near the starting structure, and from the starting structure too where the guess goes far. A few collinear magnetic orders are tried wherever a moment survives, and the relaxation keeps the starting symmetry unless such an order lowers it. All this is at 0 K, for perfectly ordered crystals, without zero-point energy, spin–orbit coupling, a Hubbard U or long-range dispersion forces."}, "values": {"volume_Å3_per_atom": 12.34, "density_g_per_cm3": 2.36, "formation_energy_eV_per_atom": -1.813, "band_gap_eV": 6.9, "least_direct_gap_eV": 7.01, "magnetic_order": "none"}, "structure": {"cell": {"a": 4.606, "c": 6.976}, "sites": [["Be", "2a", 0, 0, 0], ["S", "2c", 0, 0.5, 0.25], ["O", "8g", 0.1279, 0.2659, 0.13]], "relaxed_in": "PBE", "starting_structure": "a measured one from the Crystallography Open Database", "before_relaxation": {"space_group": "I-4", "cell": {"a": 4.49, "c": 6.9}, "sites": [["Be", "2a", 0, 0, 0], ["S", "2c", 0, 0.5, 0.25], ["O", "8g", 0.128, 0.266, 0.12]]}}, "measured": ["Measured at an unlisted temperature: a = 4.490 Å and c = 6.900 Å (Tschermaks Mineralogische und Petrographische Mitteilungen 5, 227, 1955; COD 1528540). The relaxed volume is 6.4% larger. In the measured cell, the relaxed fractional coordinates put every atom within 0.07 Å of its measured place."], "notes_on_the_results": {"notes": ["Relaxed BeSO₄: space group I-4, 6 atoms in the primitive cell, 12.34 Å³ per atom, 2.36 g/cm³", "Neighbours: Be has 4 O at 1.63 Å [BeO₄ tetrahedron]. S has 4 O at 1.49 Å. O has 1 S at 1.49 Å and 1 Be at 1.63 Å.", "Formation energy: −1.813 eV per atom, from hcp Be (space group P6_3/mmc), orthorhombic S₈ (space group Fddd) and O₂ molecules.", "Magnetism: no moments survive from a start with parallel spins.", "Band gap (PBE): 6.90 eV, indirect, from the zone-boundary point k = (0.5, 0, 0.5) to Γ. The least direct gap is 7.01 eV, at Γ. Here k is in the reciprocal axes of the conventional cell."]}, "run_times": {"this_calculation": ["PBE single point, 2 runs (6 atoms): 3 s (5×5×5 k-mesh, spin-polarised) and 4 s (8×8×8 k-mesh) on 4 vCPUs (AMD EPYC).", "PBE relaxation (6 atoms, 5×5×5 k-mesh, 7 steps): 4 s on 4 vCPUs (AMD EPYC).", "PBE single point with band energies, 3 runs (6 atoms, 5×5×5 k-mesh): from 3 s (bands at 40 k-points) to 4 s (bands at 128 k-points) on 4 vCPUs (AMD EPYC), summing to 10 s.", "Together these used 84 vCPU-seconds."]}}